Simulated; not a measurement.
{"formula": "CdZnO2", "space_group": "P3m1", "property": "elastic stiffness", "method": {"name": "r²SCAN, from the stresses under strains of about 1% with the atoms relaxed, at 0 K", "program": "dft", "known_error": "In our tests of r²SCAN on semiconductors and insulators without moments, the bulk modulus was typically 6% from the measured one (167 crystals), and the shear modulus 4%, mostly too high (57). The strained cells have tetrahedra with Blöchl's correction."}, "notes": ["The constants are the independent ones, in Voigt's notation, with x along a and y in the plane of a and b.", "The first three moduli are a polycrystal's, as Hill's means of Reuss's and Voigt's bounds, and they give the sound speeds and the Debye temperature. The hydrostatic bulk modulus is a single crystal's, in the limit of zero pressure. The minimum conductivity is Cahill's estimate of what vibrations alone would carry in the same solid fully disordered, at high temperature, and isn't the crystal's.", "An elastically stable crystal can still have unstable vibrations.", "The remaining notes are on the crystal's structure and ground state.", "The gap of an oxide of Zn, Cd, In or tetravalent Sn in r²SCAN is often half the real one."], "caution": "The crystal's structure or ground state is in some doubt; see the notes after the results.", "values": {"bulk_modulus_GPa": 120, "shear_modulus_GPa": 25.1, "young_modulus_GPa": 70.3, "poisson_ratio": 0.4, "elastically_stable": true, "elastic_constants_GPa": {"C11": 148, "C12": 95.4, "C13": 101, "C33": 205, "C44": 18.4, "C14": -1.8}, "density_g_per_cm3": 6.26, "hydrostatic_bulk_modulus_GPa": 118, "bulk_modulus_bounds_GPa": [118, 122], "shear_modulus_bounds_GPa": [23.8, 26.3], "universal_anisotropy_index": 0.56, "bulk_over_shear_modulus": 4.79, "young_moduli_along_x_y_z_GPa": [77.0, 77.0, 122], "linear_compressibilities_along_x_y_z_per_TPa": [3.52, 3.52, 1.42], "longitudinal_sound_speed_km_per_s": 4.95, "transverse_sound_speed_km_per_s": 2.0, "mean_sound_speed_km_per_s": 2.27, "debye_temperature_K": 281, "minimum_lattice_thermal_conductivity_W_per_m_K": 0.86}, "structure": {"cell": {"a": 3.381, "c": 5.623}, "sites": [["Cd", "1a", 0, 0, 0], ["Zn", "1b", "1/3", "2/3", 0.4928], ["O", "1a", 0, 0, 0.391], ["O", "1b", "1/3", "2/3", 0.8371]], "relaxed_in": "r²SCAN", "starting_structure": "a calculated one from the Materials Project"}, "ground_state": {"method": "r²SCAN", "program": "dft", "energy_above_hull_meV_per_atom": 92, "magnetic_order": "none"}, "notes_on_the_results": {"notes": ["The remaining notes are on the crystal's structure and ground state.", "Another structure of this formula, one from Alexandria in space group Pna2_1, lies 51 meV per atom below the crystal."]}, "run_times": {"this_property": ["r²SCAN relaxation in a fixed cell for the elastic constants, 4 runs (4 atoms, 6,292 k-points, 4 steps): 24 to 26 s each on 16 vCPUs (AMD EPYC), summing to 1.7 min."]}}